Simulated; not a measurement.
{"formula": "K3PO4", "space_group": "Pnma", "property": "electric field gradients and quadrupole couplings", "method": {"name": "r²SCAN", "program": "dft", "known_error": "In our tests on 74 crystals, 83 quadrupole couplings of various elements lay typically 10% from the measured ones, and within 25% four times in five, though small ones can be far off."}, "notes": ["The gradients are for atoms at rest. Vzz is the tensor's principal value of largest size. A coupling is the size of eQVzz/h, for the isotope's tabulated quadrupole moment Q (Stone, IAEA, INDC(NDS)-0833, 2021). A site's number counts its element's sites in the structure's order.", "The remaining notes are on the crystal's structure and ground state.", "The gap in r²SCAN is typically 20 to 30% too narrow, by our tests."], "caution": "Some of these results are doubtful; see the notes after them.", "structure": {"cell": {"a": 11.17, "b": 8.066, "c": 5.95}, "sites": [["K", "4c", 0.0686, 0.25, 0.1349], ["K", "8d", 0.1438, 0.0079, 0.6955], ["P", "4c", 0.385, 0.25, 0.7837], ["O", "4c", 0.2675, 0.25, 0.9227], ["O", "4c", 0.4922, 0.25, 0.9506], ["O", "8d", 0.1096, 0.5922, 0.1359]], "relaxed_in": "r²SCAN", "starting_structure": "a calculated one from the Materials Project"}, "values": {"sites": {"K1": {"Vzz_1e21_V_per_m2": 1.76, "asymmetry": 0.41, "Vzz_axis": "at 74° to its shortest bond (to O)", "isotope": "39K", "quadrupole_coupling_size_MHz": 2.56, "highest_NQR_line_MHz": 1.32}, "K2": {"Vzz_1e21_V_per_m2": 1.52, "asymmetry": 0.28, "Vzz_axis": "at 59° to its shortest bond (to O)", "isotope": "39K", "quadrupole_coupling_size_MHz": 2.22, "highest_NQR_line_MHz": 1.13}, "P": {"Vzz_1e21_V_per_m2": 0.47, "asymmetry": 0.84}, "O1": {"Vzz_1e21_V_per_m2": 7.87, "asymmetry": 0.05, "isotope": "17O", "quadrupole_coupling_size_MHz": 4.87, "highest_NQR_line_MHz": 1.46}, "O2": {"Vzz_1e21_V_per_m2": 8.03, "asymmetry": 0.05, "isotope": "17O", "quadrupole_coupling_size_MHz": 4.97, "highest_NQR_line_MHz": 1.49}, "O3": {"Vzz_1e21_V_per_m2": 7.76, "asymmetry": 0.02, "isotope": "17O", "quadrupole_coupling_size_MHz": 4.8, "highest_NQR_line_MHz": 1.44}}}, "ground_state": {"method": "r²SCAN", "program": "dft", "energy_above_hull_meV_per_atom": 0, "magnetic_order": "none"}, "notes_on_the_results": {"notes": ["Where the asymmetry is near 1, Vzz's sign and axis say little."]}, "run_times": {"this_property": ["r²SCAN single point with electric field gradients (32 atoms, 80 k-points): 13 s on 16 vCPUs (AMD EPYC)."]}}